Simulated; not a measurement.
{"material": "amorphous SiO₂/largely crystalline HfO₂ with an oxide layer of 75% Ba and 25% Mg", "family": "dipole layers between amorphous silica and largely crystalline hafnia", "design": {"dopant": "Ba", "codopant": "Mg", "share": 25}, "added_cations_1e14_per_cm2": {"Ba": 5.44, "Mg": 1.81}, "method": "Learned potentials made this structure. NEP89 quenched the two films, and PET-MAD relaxed them, and then, with every mass set to 25 u, melted the middle of the stack at 5000 K, held it at 3200 K for 4.5 ps, cooled it to 1400 K in 9 ps and then to 100 K, and relaxed it. r²SCAN at 500 eV (PAW, Γ point, dipole correction) then relaxed it for up to 12 steps, towards 0.12 eV/Å. Atoms tagged 0 stayed where the potentials put them, and those tagged 2 moved as one body. The undoped stacks' and crystalline oxides' values were calculated beforehand in the DFT code, with the same PAW files. A threshold shift is the vacuum step of a blank, which is the same stack with a layer of HfO₂, less this stack's.", "check_against_measurements": "This method missed its check: for six elements, differences between mean shifts were 0.32 V off, where 0.25 was allowed and predicting no change gives 0.44. That supports a large change's direction, and not its size. The other quantities are unchecked. No measured shift was compared for Ba.", "limits": "There is no silicon channel, gate metal or fixed charge, and the layer was put at the interface by hand. The potentials have no explicit long-range electrostatics. PET-MAD's energies favour large dipoles more than r²SCAN's do, so it probably exaggerates differences between layers. The slab's free faces can set its gap. The melt's height is fixed by an assumed volume for each oxide, which the added thickness mostly repeats.", "note": "This is one small glass. Its step scatters from glass to glass by 0.6 to 1.2 V, depending on the layer, so only the mean of many is a prediction. A state's shares are as the DFT code divides it among the atoms, and another division would give other shares.", "zero_of_the_shifts": "The blank only adds HfO₂ to HfO₂, which should shift nothing, yet its vacuum step lies 0.26 ± 0.05 V from that of the stack with no layer, for an unknown cause. So the zero of these shifts is unsure by about that much, and those from the blank were mostly more negative than the measured ones.", "threshold_shift_of_all_cells_V": {"mean": -1.314, "standard_error": 0.082, "cells": 126, "mean_from_the_stack_with_no_layer": -1.048}, "r2SCAN": {"vacuum_step_hafnia_less_silica_eV": 0.489, "slab_gap_eV": 3.535, "highest_filled_state_shares": {"O": 0.95, "Si": 0.0, "Hf": 0.05, "Mg": 0.0, "Ba": 0.0}, "lowest_empty_state_shares": {"O": 0.7, "Si": 0.22, "Hf": 0.01, "Mg": 0.0, "Ba": 0.06}, "threshold_shift_V": -2.184, "largest_force_left_eV_per_angstrom": 0.088, "dopants": {"Ba": {"effective_coordination_number": 5.4, "oxygen_bond_angstrom": 2.721, "share_of_its_oxygens_on_Si": 0.38, "share_of_its_oxygens_on_Hf": 0.62}, "Mg": {"effective_coordination_number": 4.44, "oxygen_bond_angstrom": 2.049, "share_of_its_oxygens_on_Si": 0.43, "share_of_its_oxygens_on_Hf": 0.57}}, "Si_O_Si_bridges": 45, "oxygens_on_one_Si": 6, "O_O_bonds": 0}, "structure_from_the_learned_potentials": {"cell_angstrom": [10.5, 10.5, 29.0], "elements": "O O O O O Si Si O O O O O O O Si O O Si O O O Si Si Si Si O O Si O O O Si O Si O O O O O O O Si O O O Si O Si O O Si Si O O Si O Si O O Si Si O O O Si O Si O O Si O Si O O O O Hf Hf O Hf Hf O O O O O O O O Hf O O Hf Hf O Hf O Hf Hf O O O Hf O Hf Hf O Hf O Hf O O O O Hf O Hf Hf O Hf O Hf O Hf O O O O O O O O O O O O O O O Hf Hf Hf O O Mg Ba Ba O Mg O Ba O O Ba O Ba Ba O O O", "tags": "0001000011000001111000010111010011111001001001101011111011010011100111102112122122111112222121222111112112221121221212221112111222121122212121121111111111111111", "positions_angstrom": [[8.595, 2.858, 5.052], [7.49, 2.323, 7.362], [4.572, 2.184, 7.646], [4.434, 7.035, 10.962], [8.938, 7.068, 8.303], [7.246, 3.088, 5.953], [4.482, 1.883, 6.057], [7.182, 4.684, 6.235], [3.921, 5.862, 13.433], [3.336, 1.204, 9.473], [0.291, 10.341, 7.716], [3.583, 8.041, 5.6], [9.866, 8.601, 6.01], [5.073, 6.066, 6.164], [10.054, 2.414, 5.654], [10.127, 4.596, 11.407], [2.162, 5.698, 11.701], [4.123, 2.659, 9.158], [1.392, 1.615, 14.558], [5.875, 2.416, 5.373], [7.478, 7.368, 6.202], [3.532, 6.531, 6.204], [8.811, 2.454, 8.284], [5.392, 8.38, 10.754], [6.568, 6.095, 6.738], [8.868, 3.752, 9.205], [2.489, 9.489, 10.425], [2.866, 1.588, 13.968], [2.935, 6.519, 7.724], [3.431, 4.186, 9.43], [10.207, 0.818, 5.316], [3.209, 9.513, 6.187], [4.058, 1.094, 14.961], [10.143, 8.676, 11.539], [3.032, 0.353, 12.766], [5.498, 4.239, 12.427], [8.961, 1.142, 9.234], [2.65, 5.409, 5.39], [6.499, 6.269, 8.359], [5.435, 2.732, 10.15], [4.184, 0.282, 5.812], [2.167, 3.931, 5.931], [1.01, 5.67, 9.413], [8.343, 9.506, 7.829], [10.048, 2.59, 7.264], [7.647, 6.803, 9.349], [3.274, 3.064, 13.294], [9.527, 10.202, 8.726], [8.018, 5.762, 10.547], [0.786, 3.398, 5.228], [3.358, 6.706, 12.167], [2.349, 9.593, 12.045], [9.805, 9.409, 10.1], [4.925, 9.45, 9.609], [0.723, 5.743, 10.997], [2.064, 4.099, 7.566], [3.46, 10.072, 9.242], [0.735, 9.635, 12.305], [1.741, 9.798, 5.592], [8.68, 4.278, 10.699], [8.673, 8.107, 7.034], [3.147, 9.31, 7.79], [0.156, 7.201, 11.235], [5.531, 9.091, 12.158], [4.37, 4.226, 13.642], [3.262, 2.797, 5.526], [2.335, 5.307, 8.636], [6.924, 7.982, 10.215], [5.883, 1.6, 12.548], [6.039, 2.907, 11.674], [8.921, 8.578, 12.509], [0.245, 10.005, 6.126], [3.868, 2.819, 23.882], [2.545, 2.679, 19.288], [4.901, 4.918, 18.203], [1.427, 2.818, 23.942], [9.041, 1.005, 19.761], [2.576, 4.567, 23.516], [9.076, 8.067, 21.928], [1.032, 9.662, 18.442], [10.488, 6.317, 22.418], [9.117, 9.822, 23.878], [2.528, 6.264, 20.14], [7.182, 9.788, 14.237], [5.023, 6.424, 20.3], [10.32, 9.754, 20.287], [2.525, 9.966, 19.753], [9.116, 2.822, 23.88], [6.675, 2.819, 23.935], [2.575, 1.067, 23.515], [6.356, 1.07, 22.117], [10.291, 6.268, 20.275], [7.822, 4.569, 23.509], [3.602, 4.488, 19.64], [1.427, 9.816, 23.941], [10.49, 2.819, 22.412], [9.079, 1.076, 21.924], [8.524, 6.001, 16.542], [3.757, 1.192, 19.809], [5.007, 9.835, 20.334], [2.34, 7.912, 18.172], [2.275, 4.947, 17.902], [2.575, 8.066, 23.518], [4.624, 0.687, 18.064], [1.139, 6.37, 18.684], [5.238, 6.32, 22.408], [6.352, 4.57, 22.118], [7.823, 8.068, 23.51], [6.975, 10.414, 16.885], [6.395, 10.026, 18.763], [3.828, 1.07, 21.93], [6.523, 6.61, 16.444], [6.676, 6.32, 23.933], [3.869, 9.822, 23.887], [8.898, 8.12, 19.811], [3.827, 8.073, 21.931], [3.667, 8.103, 19.806], [7.825, 1.07, 23.507], [1.104, 1.068, 22.126], [10.491, 9.817, 22.411], [8.512, 4.922, 15.025], [8.974, 4.759, 19.678], [10.171, 0.706, 18.1], [5.238, 2.819, 22.409], [7.301, 1.427, 18.987], [7.593, 4.794, 18.149], [7.535, 8.16, 18.251], [1.102, 4.57, 22.13], [1.429, 6.317, 23.948], [3.871, 6.32, 23.884], [10.288, 8.023, 18.26], [6.676, 9.82, 23.936], [4.874, 4.208, 15.125], [7.83, 9.789, 20.169], [9.073, 4.575, 21.925], [3.825, 4.573, 21.928], [9.117, 6.318, 23.889], [9.797, 2.918, 20.086], [1.104, 8.063, 22.129], [6.848, 8.764, 15.892], [5.237, 9.82, 22.412], [6.262, 6.421, 18.669], [4.899, 2.855, 20.295], [6.354, 8.07, 22.119], [3.781, 10.279, 16.44], [6.115, 2.772, 16.961], [3.903, 6.48, 16.181], [5.027, 8.148, 18.317], [5.24, 10.286, 13.812], [7.755, 6.383, 20.106], [10.196, 10.0, 15.081], [10.041, 5.215, 17.893], [7.697, 3.27, 11.493], [7.497, 6.527, 13.339], [1.828, 10.212, 16.721], [1.084, 2.774, 17.121], [7.649, 0.1, 11.743], [2.791, 8.144, 12.683], [8.728, 7.766, 15.559], [4.863, 8.919, 15.408]]}, "structure_after_r2SCAN": {"cell_angstrom": [10.5, 10.5, 29.0], "elements": "O O O O O Si Si O O O O O O O Si O O Si O O O Si Si Si Si O O Si O O O Si O Si O O O O O O O Si O O O Si O Si O O Si Si O O Si O Si O O Si Si O O O Si O Si O O Si O Si O O O O Hf Hf O Hf Hf O O O O O O O O Hf O O Hf Hf O Hf O Hf Hf O O O Hf O Hf Hf O Hf O Hf O O O O Hf O Hf Hf O Hf O Hf O Hf O O O O O O O O O O O O O O O Hf Hf Hf O O Mg Ba Ba O Mg O Ba O O Ba O Ba Ba O O O", "tags": "0001000011000001111000010111010011111001001001101011111011010011100111102112122122111112222121222111112112221121221212221112111222121122212121121111111111111111", "positions_angstrom": [[8.595, 2.858, 5.052], [7.49, 2.323, 7.362], [4.572, 2.184, 7.646], [4.467, 7.288, 10.98], [8.938, 7.068, 8.303], [7.246, 3.088, 5.953], [4.482, 1.883, 6.057], [7.182, 4.684, 6.235], [3.978, 6.142, 13.395], [3.256, 1.287, 9.438], [0.291, 10.341, 7.716], [3.583, 8.041, 5.6], [9.866, 8.601, 6.01], [5.073, 6.066, 6.164], [10.054, 2.414, 5.654], [10.16, 4.641, 11.384], [2.223, 5.877, 11.664], [4.107, 2.697, 9.151], [1.299, 1.949, 14.402], [5.875, 2.416, 5.373], [7.478, 7.368, 6.202], [3.532, 6.531, 6.204], [8.811, 2.454, 8.284], [5.478, 8.606, 10.787], [6.568, 6.095, 6.738], [8.862, 3.761, 9.207], [2.35, 9.594, 10.368], [2.765, 1.858, 13.796], [2.935, 6.519, 7.724], [3.423, 4.225, 9.422], [10.207, 0.818, 5.316], [3.209, 9.513, 6.187], [4.007, 1.352, 14.688], [10.037, 8.673, 11.528], [2.771, 0.663, 12.552], [5.505, 4.378, 12.421], [8.978, 1.149, 9.227], [2.65, 5.409, 5.39], [6.499, 6.269, 8.359], [5.418, 2.833, 10.128], [4.184, 0.282, 5.812], [2.167, 3.931, 5.931], [1.022, 5.69, 9.417], [8.343, 9.506, 7.829], [10.048, 2.59, 7.264], [7.628, 6.868, 9.343], [3.212, 3.384, 13.226], [9.527, 10.202, 8.726], [8.025, 5.841, 10.537], [0.786, 3.398, 5.228], [3.36, 6.96, 12.136], [2.175, 9.788, 11.987], [9.81, 9.393, 10.063], [4.875, 9.643, 9.681], [0.756, 5.807, 11.006], [2.064, 4.099, 7.566], [3.396, 10.144, 9.243], [0.57, 9.697, 12.29], [1.741, 9.798, 5.592], [8.698, 4.367, 10.682], [8.673, 8.107, 7.034], [3.147, 9.31, 7.79], [0.155, 7.237, 11.268], [5.74, 9.277, 12.194], [4.351, 4.485, 13.616], [3.262, 2.797, 5.526], [2.335, 5.307, 8.636], [6.903, 8.095, 10.103], [5.895, 1.719, 12.482], [6.025, 3.043, 11.644], [8.708, 8.536, 12.322], [0.245, 10.005, 6.126], [4.164, 3.782, 23.872], [2.865, 3.582, 19.263], [5.168, 5.819, 18.208], [1.723, 3.781, 23.933], [9.309, 1.937, 19.766], [2.872, 5.53, 23.507], [9.372, 9.03, 21.918], [1.376, 10.629, 18.553], [10.784, 7.28, 22.408], [9.413, 10.785, 23.868], [2.821, 7.216, 20.096], [7.397, 10.326, 14.235], [5.314, 7.361, 20.29], [10.614, 10.73, 20.284], [2.868, 10.9, 19.846], [9.412, 3.785, 23.871], [6.971, 3.782, 23.925], [2.871, 2.03, 23.506], [6.652, 2.033, 22.107], [10.603, 7.236, 20.248], [8.118, 5.532, 23.5], [3.877, 5.403, 19.647], [1.722, 10.779, 23.931], [10.785, 3.782, 22.402], [9.375, 2.038, 21.915], [8.775, 6.677, 16.552], [4.117, 2.116, 19.795], [5.345, 10.789, 20.304], [2.657, 8.901, 18.158], [2.537, 5.876, 17.868], [2.871, 9.029, 23.508], [4.964, 1.578, 18.012], [1.444, 7.334, 18.65], [5.533, 7.283, 22.398], [6.648, 5.533, 22.108], [8.119, 9.031, 23.5], [7.355, 11.159, 16.795], [6.704, 10.921, 18.693], [4.124, 2.033, 21.921], [6.751, 7.29, 16.442], [6.972, 7.283, 23.924], [4.165, 10.785, 23.878], [9.204, 9.026, 19.786], [4.123, 9.036, 21.921], [3.998, 9.044, 19.8], [8.121, 2.033, 23.498], [1.4, 2.031, 22.117], [10.787, 10.78, 22.402], [8.615, 5.41, 15.176], [9.294, 5.692, 19.717], [10.399, 1.61, 18.09], [5.534, 3.782, 22.399], [7.587, 2.321, 18.928], [7.874, 5.639, 18.239], [7.856, 8.962, 18.19], [1.398, 5.533, 22.121], [1.724, 7.28, 23.939], [4.167, 7.283, 23.875], [10.612, 9.02, 18.236], [6.972, 10.783, 23.926], [4.858, 4.528, 15.109], [8.129, 10.686, 20.098], [9.369, 5.538, 21.916], [4.12, 5.536, 21.918], [9.413, 7.282, 23.88], [10.089, 3.845, 20.076], [1.4, 9.026, 22.119], [7.086, 9.396, 15.948], [5.533, 10.783, 22.402], [6.56, 7.304, 18.703], [5.206, 3.806, 20.268], [6.649, 9.033, 22.109], [4.059, 11.024, 16.472], [6.473, 3.684, 17.021], [4.143, 7.101, 16.129], [5.37, 9.073, 18.306], [5.392, 10.656, 13.761], [8.055, 7.311, 20.128], [10.164, 10.862, 15.607], [10.323, 6.147, 17.895], [7.69, 3.389, 11.488], [7.33, 6.781, 13.423], [2.177, 11.39, 16.94], [1.442, 3.569, 17.11], [8.007, 0.458, 11.99], [2.772, 8.394, 12.655], [8.964, 8.403, 15.571], [5.104, 9.516, 15.475]]}, "run_times": ["melt and quench of 2 cells with the learned potential PET-MAD, 64 runs (160 atoms): 1,938 to 5,224 s each on 4 vCPUs (AMD EPYC, Intel Xeon).", "r²SCAN relaxation, 127 runs (160 atoms): 118 to 1,087 s each on 16 vCPUs (AMD EPYC, Intel Xeon).", "HSE06 single point, 4 runs (160 atoms): 480 to 941 s each on 16 vCPUs (AMD EPYC, Intel Xeon)."]}